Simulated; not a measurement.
{"formula": "Y4Rh3Zn", "space_group": "P4/mmm", "property": "electric field gradients and quadrupole couplings", "method": {"name": "r²SCAN", "program": "dft", "known_error": "In our tests on 74 crystals, 83 quadrupole couplings of various elements lay typically 10% from the measured ones, and within 25% four times in five, though small ones can be far off."}, "notes": ["The gradients are for atoms at rest. Vzz is the tensor's principal value of largest size. A coupling is the size of eQVzz/h, for the isotope's tabulated quadrupole moment Q (Stone, IAEA, INDC(NDS)-0833, 2021). A site's number counts its element's sites in the structure's order."], "caution": "Some of these results are doubtful; see the notes after them.", "values": {"sites": {"Y": {"Vzz_1e21_V_per_m2": 1.69, "asymmetry": 0.5}, "Rh1": {"Vzz_1e21_V_per_m2": -0.47, "asymmetry": 0.0}, "Rh2": {"Vzz_1e21_V_per_m2": null}, "Rh3": {"Vzz_1e21_V_per_m2": -1.61, "asymmetry": 0.0}, "Zn": {"Vzz_1e21_V_per_m2": 0.35, "asymmetry": 0.0, "Vzz_axis": "along c", "isotope": "67Zn", "quadrupole_coupling_size_MHz": 1.02, "highest_NQR_line_MHz": 0.307}}}, "structure": {"cell": {"a": 4.862, "c": 6.953}, "sites": [["Y", "4i", 0, 0.5, 0.2434], ["Rh", "1a", 0, 0, 0], ["Rh", "1b", 0, 0, 0.5], ["Rh", "1c", 0.5, 0.5, 0], ["Zn", "1d", 0.5, 0.5, 0.5]], "relaxed_in": "r²SCAN", "starting_structure": "a calculated one from the Alexandria database"}, "ground_state": {"method": "r²SCAN", "program": "dft", "energy_above_hull_meV_per_atom": 33, "magnetic_order": "none"}, "notes_on_the_results": {"notes": ["In 10²¹ V/m², Vzz comes out as +0.84 (asymmetry 0.00) at Rh2. That isn't given as a value, since it changes much with the k-points.", "At Zn, a coarser mesh of k-points changes the gradient by 9%.", "At Y, Rh1 and Rh3, a coarser mesh of k-points may change the gradient by up to a quarter, or by 0.04 × 10²¹ V/m² where it is small.", "The remaining notes are on the crystal's structure and ground state.", "Another structure of this formula, one built by analogy with a form of Y₄RuRh₃, in space group Pmmm, lies 17 meV per atom below the crystal."]}, "run_times": {"this_property": ["r²SCAN single point with electric field gradients (8 atoms, 2,304 k-points): 16 s on 16 vCPUs (Intel Xeon).", "r²SCAN single point with electric field gradients (8 atoms, 1,210 k-points): 44 s on 4 vCPUs (Intel Xeon).", "Together these used 7.2 vCPU-minutes."]}}